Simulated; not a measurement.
{"formula": "PbRhPuO6", "space_group": "P-31c", "property": "electric field gradients and quadrupole couplings", "method": {"name": "r²SCAN+U (U = 1 eV on Pu)", "program": "dft", "known_error": "In our tests on 74 crystals, none a known magnet or with a U, 83 quadrupole couplings lay typically 10% from the measured ones, but small ones can be far off, and in four salts with nearly degenerate d orbitals Fe's Mössbauer splittings were mostly 1.6 to 3 times too large."}, "notes": ["The gradients are for atoms at rest. Vzz is the tensor's principal value of largest size. A coupling is the size of eQVzz/h, for the isotope's tabulated quadrupole moment Q (Stone, IAEA, INDC(NDS)-0833, 2021).", "Spin–orbit coupling is left out, which can move the gradients at and beside Pb and Pu. In our tests it moved some heavy elements' by next to nothing, and Bi's in Bi₂Se₃ by over half.", "We haven't compared a gradient at Pb with measurement, so the known error doesn't cover it.", "The gradients are those of the magnetic state, whose order, uneven filling of the orbitals or slight distortion can give a site a gradient or an asymmetry that the structure's symmetry forbids. Where it makes a site's atoms differ, the largest is given. An NQR line leaves out the hyperfine field of that order, which would split it.", "The remaining notes are on the crystal's structure and ground state.", "r²SCAN+U can choose the wrong magnetic order, or give one to a crystal that really has none."], "caution": "The crystal's structure or ground state is in some doubt; see the notes after the results.", "structure": {"cell": {"a": 5.238, "c": 11.115}, "sites": [["Pb", "2b", 0, 0, 0], ["Rh", "2c", "1/3", "2/3", 0.25], ["Pu", "2d", "2/3", "1/3", 0.25], ["O", "12i", 0.0029, 0.3603, 0.1483]], "relaxed_in": "r²SCAN+U (U = 1 eV on Pu)", "starting_structure": "a calculated one from the Alexandria database"}, "values": {"sites": {"Pb": {"Vzz_1e21_V_per_m2": -12.5, "asymmetry": 0.0}, "Rh": {"Vzz_1e21_V_per_m2": -3.53, "asymmetry": 0.0}, "Pu": {"Vzz_1e21_V_per_m2": null}, "O": {"Vzz_1e21_V_per_m2": -7.18, "asymmetry": 0.64, "Vzz_axis": "at 90° to its shortest bond (to Rh)", "isotope": "17O", "quadrupole_coupling_size_MHz": 4.44, "highest_NQR_line_MHz": 1.25}}}, "ground_state": {"method": "r²SCAN+U", "program": "dft", "energy_above_hull_meV_per_atom": 211, "magnetic_order": "antiferromagnetic"}, "notes_on_the_results": {"notes": ["In 10²¹ V/m², Vzz comes out as +9.99 (asymmetry 0.00) at Pu. That isn't given as a value, since the f shell may be partly filled, and this calculation can't be relied on for which of its orbitals are filled.", "By Löwdin's projections, O's p orbital along the axis of Vzz holds 1.69 electrons, and the two across it 1.51 each on average. These counts move charge from anions to cations, so they compare only between sites with like neighbours, and to about 0.03 electron. In our tests an imbalance of under 0.2 electron followed the gradient poorly.", "The remaining notes are on the crystal's structure and ground state.", "The ground state's moments on plutonium are the spins alone, without the orbital moments that spin–orbit coupling brings. The real moments on plutonium, and their order, may be quite different, or they may vanish.", "The electrons with a U may settle in several states, and this is the lowest that a search found in this cell."]}, "run_times": {"this_property": ["r²SCAN+U single point with electric field gradients (18 atoms, 196 k-points, spin-polarised): 69 s on 16 vCPUs (Intel Xeon).", "r²SCAN+U single point (18 atoms, 196 k-points, spin-polarised): 75 s on 16 vCPUs (Intel Xeon).", "Together these used 38 vCPU-minutes."]}}